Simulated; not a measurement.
{"formula": "Pd2Si", "space_group": "Pnma", "property": "surface energy and work function", "of": {"face": "(2 1 0)", "termination": "Si, with Pd at 0.15 Å beneath it as cut"}, "method": {"name": "r²SCAN on a slab", "program": "dft", "known_error": "In our r²SCAN tests, work functions were 0.2 eV too low on average and up to 0.7 (37 faces of 16 crystals), and five elements' mean surface energies within 21% of measurement; compounds' are untested."}, "notes": ["The surface stress is rough: in our test on one face of a metal, it went from 0.8 to 1.9 N/m with the mesh and the thickness.", "The cut breaks 22.5 Pd–Pd (2.76 to 2.98 Å) and 22.5 Pd–Si (2.43 to 2.81 Å) bonds per nm², for the two new faces together.", "The slab is bare and stoichiometric. A learned potential (PET-OMat) chose its cut and starting positions, from which r²SCAN relaxed it. A reconstruction may have been missed, and no other thickness was tried."], "values": {"surface_energy_J_per_m2": 1.36, "work_function_eV": 5.06, "tensile_surface_stress_averaged_over_directions_N_per_m": 2.3, "outer_atoms_move_out_from_slab_middle_A": {"Si": -0.16}}, "measured": ["Measured on Pd2Si (P-62m): work function 5.1 eV (approximate mid-value of reported values).", "Measured on Pd2Si (P-62m): work function 5.1 eV."], "structure": {"cell": {"a": 6.299, "b": 3.708, "c": 7.296}, "sites": [["Pd", "4c", 0.0294, 0.25, 0.1582], ["Pd", "4c", 0.1396, 0.25, 0.5707], ["Si", "4c", 0.2516, 0.25, 0.8767]], "relaxed_in": "r²SCAN", "starting_structure": "a calculated one from the Alexandria database", "slab": {"atoms": 60, "thickness_A": 12.0, "surface_cell": {"a": 7.3, "b": 9.73, "gamma": 90.0}}}, "ground_state": {"method": "r²SCAN", "program": "dft", "energy_above_hull_meV_per_atom": 0, "magnetic_order": "none"}, "run_times": {"this_property": ["The learned potential PET-OMat, first guess at the structure, which DFT may not use (12 atoms): 9 s on 4 vCPUs (AMD EPYC).", "The learned potential PET-OMat, screening and relaxations of candidate slabs, 3 runs (at most 112 atoms): from 49 s (1 face) to 5.2 min (13 faces) on 16 vCPUs (AMD EPYC), summing to 7.0 min.", "r²SCAN relaxation in a fixed cell, 3 runs (cell with vacuum, 5 steps): from 26 s (24 atoms, 50 k-points) to 78 s (60 atoms, 20 k-points) on 16 vCPUs (AMD EPYC), summing to 2.6 min.", "r²SCAN single point, 6 runs: from 16 s (12 atoms, 1,215 k-points) to 1.8 min (60 atoms, 48 k-points, cell with vacuum) on 16 vCPUs (AMD EPYC), summing to 4.3 min.", "Together these used 3.7 vCPU-hours.", "These runs were for 3 cuts of its faces together."]}}